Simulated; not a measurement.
{"formula": "Cd2SiAs4", "space_group": "Pnma", "property": "point defect", "of": {"defect": "N on As's site", "site": ["As", "8d", 0.0389, -0.005, 0.673]}, "method": {"name": "HSE06 supercell at one k-point, with the atoms held where r²SCAN left them after a search in PBEsol, and corrected for its size", "program": "VASP 6.6.1, with our DFT code for the band gap and the permittivities, and pydefect 0.10.1 for the correction"}, "notes": ["VASP then ran HSE06 on one of the defect's structures and on the perfect cell, with the atoms held. Those are the states that were stable in r²SCAN or might become so, and the hybrid hasn't tested any other charge. The valence-band top is the perfect cell's highest level, moved by r²SCAN's step from its k-point to the true top, and the gap of 0.8 eV is HSE06's by our DFT code.", "An electron that might trap itself beside it wasn't sought. Only the nearest neighbours are listed, so longer bonds may be left out."], "values": {"host_band_gap_eV": 0.77, "stable_charges": [0], "transition_levels": []}, "structure": {"cell": {"a": 7.279, "b": 7.362, "c": 12.652}, "sites": [["Cd", "8d", 0.0986, 0.0158, 0.13], ["Si", "4c", 0.4187, 0.25, 0.9195], ["As", "4c", 0.1049, 0.25, 0.9625], ["As", "4c", 0.1099, 0.25, 0.4264], ["As", "8d", 0.0389, -0.005, 0.673]], "relaxed_in": "r²SCAN", "starting_structure": "a guess, made by putting other elements into another crystal's structure, and relaxing or resizing it with learned potentials"}, "ground_state": {"method": "r²SCAN", "program": "our DFT code", "energy_above_hull_meV_per_atom": 6, "magnetic_order": "none"}, "notes_on_the_results": {"notes": ["Charges from +2 to −2 were calculated, in a supercell of 56 atoms whose images lie 10.4 Å apart. There, at one mean-value k-point, away from Γ, VASP relaxed 19 defect structures with PBEsol, and then, with r²SCAN, the best at each charge that the defect held. A relaxation stops, often at its first step in the second functional, once it is predicted to gain under 4 meV more in the first or 8 meV in the second, and that gain is counted. One that runs out of steps may have up to 50 meV left. The size correction (after Kumagai and Oba) uses a static permittivity of 15.3 to 17.7 by axis. Of three sites it is on the one that is lowest at a charge of 0, by 0.20 and 0.24 eV in PBEsol. Its other charges were started only there, and on another site its levels may differ.", "The defect is neutral at every Fermi level, with no level found in the gap. No positive state was found to be stable in the gap. No negative state was found to be stable in the gap.", "Counting from the valence-band top, the study from r²SCAN's energies, in the same gap, has no level in the gap.", "At a charge of 0, it has 1 Si at 1.78 Å, 1 As at 1.96 Å and 2 Cd at 2.41 to 2.44 Å, where As had 1 Si at 2.38 Å, 1 As at 2.45 Å and 2 Cd at 2.69 Å, and lies 0.4 Å off the site.", "The remaining notes are on the crystal's structure and ground state.", "At its size, the gap in r²SCAN is typically 20 to 40% too narrow, by our tests, and can be under half the real one."], "on_the_method": {"known_error": "This sort of defect wasn't checked systematically, but donors' levels deeper than 0.1 eV were 0.3 eV from measured ones on average, and anion vacancies' 0.5 eV."}}, "run_times": {"this_property": ["Our DFT code, r²SCAN single point (28 atoms, 18 k-points): 19 s on 4 vCPUs (Intel Xeon).", "Our DFT code, HSE06 single point with band energies (28 atoms, 24 k-points, bands at 4 k-points): 5.4 min on 32 vCPUs (Intel Xeon).", "Our DFT code, r²SCAN single point with band energies (28 atoms, 32 k-points, bands at 4 k-points): 17 s on 16 vCPUs (Intel Xeon).", "Our DFT code, r²SCAN DFPT Γ-point phonons, permittivity and Born charges with their ground state (28 atoms, 36 k-points, 144-point k-mesh for the density and further k-points of its own for the field's response): 10 min on 16 vCPUs (Intel Xeon).", "pydefect, finite-size charge corrections, 14 runs: 2 to 3 s each on 4 vCPUs (AMD EPYC), summing to 33 s.", "Its runs, timed or not, include those on the perfect crystal, and the semilocal search for the defect's structures."]}}